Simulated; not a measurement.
{"formula": "TmAu2In", "space_group": "Fm-3m", "property": "surface energy and work function", "of": {"face": "(1 1 0)", "termination": "TmAu2In, with TmAu2In at 2.43 Å beneath it as cut"}, "method": {"name": "r²SCAN on a slab", "program": "our DFT code", "known_error": "In our r²SCAN tests, work functions were 0.2 eV too low on average and up to 0.7 (37 faces of 16 crystals), and five elements' mean surface energies within 21% of measurement; compounds' are untested."}, "notes": ["The surface stress is rough: in our test on one face of a metal, it went from 0.8 to 1.9 N/m with the mesh and the thickness.", "The cut breaks 12.0 Au–Au (3.44 Å), 12.0 Au–In (2.98 Å), 12.0 Tm–Au (2.98 Å) and 12.0 Tm–In (3.44 Å) bonds per nm², for the two new faces together.", "The slab is bare and stoichiometric. A learned potential (PET-OMat) chose its cut and starting positions, from which r²SCAN relaxed it. A reconstruction may have been missed, and no other thickness was tried.", "The values leave out spin–orbit coupling.", "The remaining notes are on the crystal's structure and ground state.", "Tm is calculated as trivalent, with its 4f electrons held in the core, so their moment and levels are left out. Its PAW file is pslibrary's, regenerated with an added f projector that was set by agreement with VASP.", "The ground state's values with spin–orbit coupling are our DFT code's without it, plus the changes that VASP finds in r²SCAN, since our DFT code can't add it with our PAW files that hold 4f electrons in the core."], "values": {"surface_energy_J_per_m2": 1.06, "work_function_eV": 4.08, "tensile_surface_stress_averaged_over_directions_N_per_m": 2.1, "outer_atoms_move_out_from_slab_middle_A": {"Au": 0.02, "Tm": -0.07, "In": 0.14}}, "structure": {"cell": {"a": 6.879}, "sites": [["Tm", "4a", 0, 0, 0], ["Au", "8c", 0.25, 0.25, 0.25], ["In", "4b", 0.5, 0.5, 0.5]], "relaxed_in": "r²SCAN", "starting_structure": "a measured one from the Crystallography Open Database", "slab": {"atoms": 24, "thickness_A": 14.6, "surface_cell": {"a": 4.86, "b": 6.88, "gamma": 90.0}}}, "ground_state": {"method": "r²SCAN", "program": "our DFT code", "energy_above_hull_meV_per_atom": 0, "magnetic_order_without_4f_moments": "none"}, "run_times": {"this_property": ["The learned potential PET-OMat, first guess at the structure, which DFT may not use (4 atoms): 6 s on 4 vCPUs (AMD EPYC).", "The learned potential PET-OMat, screening and relaxations of candidate slabs, 3 runs (at most 112 atoms): from 30 s (1 face) to 1.9 min (8 faces) on 16 vCPUs (AMD EPYC), summing to 3.0 min.", "Our DFT code, r²SCAN relaxation in a fixed cell, 5 runs (cell with vacuum): from 19 s (16 atoms, 64 k-points, 5 steps) to 2.2 min (32 atoms, 40 k-points, 5 steps) on 16 vCPUs (Intel Xeon), summing to 4.8 min.", "Our DFT code, r²SCAN single point, 6 runs: from 20 s (16 atoms, 144 k-points, cell with vacuum) to 1.8 min (32 atoms, 84 k-points, cell with vacuum) on 16 vCPUs (Intel Xeon), summing to 6.4 min.", "Our DFT code, r²SCAN single point, 3 runs (4 atoms): from 55 s (2,448 k-points) to 97 s (2,592 k-points) on 4 vCPUs (Intel Xeon), summing to 3.5 min.", "Together these used 4.0 vCPU-hours.", "These runs were for 5 cuts of its faces together."]}}